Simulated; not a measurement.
{"formula": "Sr2CoWO6", "space_group": "P2_1/c", "property": "shifts of the vibrations at Γ with pressure", "method": {"name": "harmonic modes at Γ, from force constants by displacements in r²SCAN+U, in cells with 2% less and more volume, with the shape and atoms relaxed, in the same magnetic order", "program": "The DFT code, with our own scripts for the modes and their slopes", "known_error": "We haven't tested a magnet's slopes against measurement, but in 14 insulators without moments, half of 62 measured slopes, all under 10 cm⁻¹ per GPa, were met within 0.4."}, "notes": ["A Grüneisen parameter is −d ln ν/d ln V, and a slope is that times the frequency over the bulk modulus, both at zero pressure and 0 K.", "In our tests, two codes' Grüneisen parameters differed by up to 0.15 for lines above 170 cm⁻¹, and mostly by up to 0.4 for those from 90 to 150, and none under 90 was compared. For a line near 90 cm⁻¹ that pressure softens fast, they were −5.9 and −4.4.", "Polar modes are taken at their transverse frequencies.", "The cell's angles change too, so the axes' changes needn't add up to the volume's.", "The values leave out spin–orbit coupling.", "The remaining notes are on the crystal's structure and ground state.", "In our tests on oxides, the gap in r²SCAN with a U missed measured ones by 0.5 eV on average, and was about as often too wide as too narrow.", "r²SCAN+U can choose the wrong magnetic order, or give one to a crystal that really has none."], "structure": {"cell": {"a": 5.621, "b": 5.612, "c": 9.708, "beta": 125.27}, "sites": [["Sr", "4e", 0.253, 0.0199, 0.7499], ["Co", "2a", 0, 0, 0], ["W", "2d", 0.5, 0, 0.5], ["O", "4e", 0.208, 0.0077, 0.2609], ["O", "4e", 0.2645, 0.7162, 0.0266], ["O", "4e", 0.3146, 0.2363, 0.0284]], "relaxed_in": "r²SCAN+U (U = 2.3 eV on Co and 3 eV on W)", "starting_structure": "a measured one from the Crystallography Open Database"}, "values": {"highest_mode_slope_cm-1_per_GPa": 5.3, "highest_mode_gruneisen_parameter": 0.95, "least_gruneisen_parameter_of_modes_from_50_cm-1": -0.5, "modes": [{"frequency_cm-1": 78, "symmetry": "Ag", "allowed_in": "Raman", "gruneisen_parameter": 0.8, "slope_cm-1_per_GPa": 0.4, "kinetic_energy_and_motion": "Sr 59%, O 41%"}, {"frequency_cm-1": 83, "symmetry": "Au", "allowed_in": "infrared", "gruneisen_parameter": 1.5, "slope_cm-1_per_GPa": 0.8, "kinetic_energy_and_motion": "Sr 51%, W 37%"}, {"frequency_cm-1": 87, "symmetry": "Bu", "allowed_in": "infrared", "gruneisen_parameter": 1.4, "slope_cm-1_per_GPa": 0.8, "kinetic_energy_and_motion": "Sr 53%, W 41%"}, {"frequency_cm-1": 89, "symmetry": "Bg", "allowed_in": "Raman", "gruneisen_parameter": -0.5, "slope_cm-1_per_GPa": -0.3, "kinetic_energy_and_motion": "O 84%, Sr 16%"}, {"frequency_cm-1": 101, "symmetry": "Au", "allowed_in": "infrared", "gruneisen_parameter": 1.9, "slope_cm-1_per_GPa": 1.3, "kinetic_energy_and_motion": "Sr 86%"}, {"frequency_cm-1": 103, "symmetry": "Bg", "allowed_in": "Raman", "gruneisen_parameter": 0.2, "slope_cm-1_per_GPa": 0.1, "kinetic_energy_and_motion": "O 87%"}, {"frequency_cm-1": 110, "symmetry": "Ag", "allowed_in": "Raman", "gruneisen_parameter": 2.1, "slope_cm-1_per_GPa": 1.5, "kinetic_energy_and_motion": "Sr 50%, O 50%"}, {"frequency_cm-1": 116, "symmetry": "Bg", "allowed_in": "Raman", "gruneisen_parameter": 1.8, "slope_cm-1_per_GPa": 1.4, "kinetic_energy_and_motion": "Sr 85%"}, {"frequency_cm-1": 126, "symmetry": "Bu", "allowed_in": "infrared", "gruneisen_parameter": 2.0, "slope_cm-1_per_GPa": 1.6, "kinetic_energy_and_motion": "Sr 33%, Co 25%, W 24%"}, {"frequency_cm-1": 130, "symmetry": "Au", "allowed_in": "infrared", "gruneisen_parameter": 2.1, "slope_cm-1_per_GPa": 1.8, "kinetic_energy_and_motion": "Sr 39%, W 32%"}, {"frequency_cm-1": 139, "symmetry": "Ag", "allowed_in": "Raman", "gruneisen_parameter": 2.2, "slope_cm-1_per_GPa": 2.1, "kinetic_energy_and_motion": "Sr 99%"}, {"frequency_cm-1": 140, "symmetry": "Au", "allowed_in": "infrared", "gruneisen_parameter": 1.1, "slope_cm-1_per_GPa": 1.1, "kinetic_energy_and_motion": "W 58%, Sr 17%"}, {"frequency_cm-1": 140, "symmetry": "Bu", "allowed_in": "infrared", "gruneisen_parameter": 2.7, "slope_cm-1_per_GPa": 2.5, "kinetic_energy_and_motion": "Sr 65%, W 18%"}, {"frequency_cm-1": 142, "symmetry": "Bg", "allowed_in": "Raman", "gruneisen_parameter": 2.1, "slope_cm-1_per_GPa": 2.0, "kinetic_energy_and_motion": "Sr 91%"}, {"frequency_cm-1": 146, "symmetry": "Au", "allowed_in": "infrared", "gruneisen_parameter": 2.1, "slope_cm-1_per_GPa": 2.0, "kinetic_energy_and_motion": "Sr 49%, Co 24%"}, {"frequency_cm-1": 151, "symmetry": "Bu", "allowed_in": "infrared", "gruneisen_parameter": 2.4, "slope_cm-1_per_GPa": 2.4, "kinetic_energy_and_motion": "Sr 63%, W 18%"}, {"frequency_cm-1": 158, "symmetry": "Ag", "allowed_in": "Raman", "gruneisen_parameter": 2.0, "slope_cm-1_per_GPa": 2.1, "kinetic_energy_and_motion": "Sr 81%, O 19%"}, {"frequency_cm-1": 169, "symmetry": "Bg", "allowed_in": "Raman", "gruneisen_parameter": 1.7, "slope_cm-1_per_GPa": 1.9, "kinetic_energy_and_motion": "Sr 85%, O 15%"}, {"frequency_cm-1": 198, "symmetry": "Ag", "allowed_in": "Raman", "gruneisen_parameter": 1.71, "slope_cm-1_per_GPa": 2.3, "kinetic_energy_and_motion": "O 90%"}, {"frequency_cm-1": 202, "symmetry": "Au", "allowed_in": "infrared", "gruneisen_parameter": 3.11, "slope_cm-1_per_GPa": 4.2, "kinetic_energy_and_motion": "Co 72%, O 16%"}, {"frequency_cm-1": 208, "symmetry": "Bu", "allowed_in": "infrared", "gruneisen_parameter": 2.99, "slope_cm-1_per_GPa": 4.2, "kinetic_energy_and_motion": "Co 59%, O 25%"}, {"frequency_cm-1": 225, "symmetry": "Au", "allowed_in": "infrared", "gruneisen_parameter": 2.18, "slope_cm-1_per_GPa": 3.3, "kinetic_energy_and_motion": "Co 67%, O 30%"}, {"frequency_cm-1": 225, "symmetry": "Ag", "allowed_in": "Raman", "gruneisen_parameter": 1.16, "slope_cm-1_per_GPa": 1.8, "kinetic_energy_and_motion": "O 99%"}, {"frequency_cm-1": 230, "symmetry": "Bu", "allowed_in": "infrared", "gruneisen_parameter": 2.31, "slope_cm-1_per_GPa": 3.6, "kinetic_energy_and_motion": "Co 66%, O 27%"}, {"frequency_cm-1": 234, "symmetry": "Au", "allowed_in": "infrared", "gruneisen_parameter": 2.99, "slope_cm-1_per_GPa": 4.7, "kinetic_energy_and_motion": "Co 61%, O 19%"}, {"frequency_cm-1": 238, "symmetry": "Bu", "allowed_in": "infrared", "gruneisen_parameter": 2.66, "slope_cm-1_per_GPa": 4.3, "kinetic_energy_and_motion": "Co 80%"}, {"frequency_cm-1": 247, "symmetry": "Au", "allowed_in": "infrared", "gruneisen_parameter": 0.84, "slope_cm-1_per_GPa": 1.4, "kinetic_energy_and_motion": "O 80%"}, {"frequency_cm-1": 255, "symmetry": "Bg", "allowed_in": "Raman", "gruneisen_parameter": 1.75, "slope_cm-1_per_GPa": 3.0, "kinetic_energy_and_motion": "O 92%"}, {"frequency_cm-1": 262, "symmetry": "Au", "allowed_in": "infrared", "gruneisen_parameter": 1.03, "slope_cm-1_per_GPa": 1.8, "kinetic_energy_and_motion": "O 92%"}, {"frequency_cm-1": 268, "symmetry": "Bu", "allowed_in": "infrared", "gruneisen_parameter": 1.27, "slope_cm-1_per_GPa": 2.3, "kinetic_energy_and_motion": "O 83%"}, {"frequency_cm-1": 283, "symmetry": "Bu", "allowed_in": "infrared", "gruneisen_parameter": 0.84, "slope_cm-1_per_GPa": 1.6, "kinetic_energy_and_motion": "O 84%"}, {"frequency_cm-1": 289, "symmetry": "Au", "allowed_in": "infrared", "gruneisen_parameter": 1.48, "slope_cm-1_per_GPa": 2.9, "kinetic_energy_and_motion": "O 86%"}, {"frequency_cm-1": 298, "symmetry": "Bu", "allowed_in": "infrared", "gruneisen_parameter": 1.01, "slope_cm-1_per_GPa": 2.0, "kinetic_energy_and_motion": "O 77%, W 17%"}, {"frequency_cm-1": 303, "symmetry": "Au", "allowed_in": "infrared", "gruneisen_parameter": 0.51, "slope_cm-1_per_GPa": 1.0, "kinetic_energy_and_motion": "O 59%, W 37%"}, {"frequency_cm-1": 314, "symmetry": "Bu", "allowed_in": "infrared", "gruneisen_parameter": 0.89, "slope_cm-1_per_GPa": 1.9, "kinetic_energy_and_motion": "O 75%, W 23%"}, {"frequency_cm-1": 321, "symmetry": "Bu", "allowed_in": "infrared", "gruneisen_parameter": 1.03, "slope_cm-1_per_GPa": 2.2, "kinetic_energy_and_motion": "O 74%, W 23%"}, {"frequency_cm-1": 370, "symmetry": "Bu", "allowed_in": "infrared", "gruneisen_parameter": 0.21, "slope_cm-1_per_GPa": 0.5, "kinetic_energy_and_motion": "O 72%, W 17%"}, {"frequency_cm-1": 385, "symmetry": "Au", "allowed_in": "infrared", "gruneisen_parameter": 0.62, "slope_cm-1_per_GPa": 1.6, "kinetic_energy_and_motion": "O 78%"}, {"frequency_cm-1": 389, "symmetry": "Ag", "allowed_in": "Raman", "gruneisen_parameter": 0.33, "slope_cm-1_per_GPa": 0.8, "kinetic_energy_and_motion": "O 100%"}, {"frequency_cm-1": 406, "symmetry": "Bg", "allowed_in": "Raman", "gruneisen_parameter": 0.59, "slope_cm-1_per_GPa": 1.6, "kinetic_energy_and_motion": "O 100%"}, {"frequency_cm-1": 437, "symmetry": "Bg", "allowed_in": "Raman", "gruneisen_parameter": 0.47, "slope_cm-1_per_GPa": 1.4, "kinetic_energy_and_motion": "O 100%"}, {"frequency_cm-1": 443, "symmetry": "Ag", "allowed_in": "Raman", "gruneisen_parameter": 0.61, "slope_cm-1_per_GPa": 1.8, "kinetic_energy_and_motion": "O 100%"}, {"frequency_cm-1": 445, "symmetry": "Au", "allowed_in": "infrared", "gruneisen_parameter": 0.64, "slope_cm-1_per_GPa": 1.9, "kinetic_energy_and_motion": "O 86%"}, {"frequency_cm-1": 448, "symmetry": "Ag", "allowed_in": "Raman", "gruneisen_parameter": 0.67, "slope_cm-1_per_GPa": 2.0, "kinetic_energy_and_motion": "O 100%"}, {"frequency_cm-1": 471, "symmetry": "Bg", "allowed_in": "Raman", "gruneisen_parameter": 0.69, "slope_cm-1_per_GPa": 2.2, "kinetic_energy_and_motion": "O 100%"}, {"frequency_cm-1": 578, "symmetry": "Ag", "allowed_in": "Raman", "gruneisen_parameter": 1.66, "slope_cm-1_per_GPa": 6.4, "kinetic_energy_and_motion": "O 100%; stretches W–O"}, {"frequency_cm-1": 586, "symmetry": "Ag", "allowed_in": "Raman", "gruneisen_parameter": 1.75, "slope_cm-1_per_GPa": 6.9, "kinetic_energy_and_motion": "O 100%; stretches W–O"}, {"frequency_cm-1": 586, "symmetry": "Bg", "allowed_in": "Raman", "gruneisen_parameter": 1.74, "slope_cm-1_per_GPa": 6.8, "kinetic_energy_and_motion": "O 100%; stretches W–O"}, {"frequency_cm-1": 592, "symmetry": "Bu", "allowed_in": "infrared", "gruneisen_parameter": 1.64, "slope_cm-1_per_GPa": 6.5, "kinetic_energy_and_motion": "O 95%; stretches W–O"}, {"frequency_cm-1": 600, "symmetry": "Au", "allowed_in": "infrared", "gruneisen_parameter": 1.59, "slope_cm-1_per_GPa": 6.4, "kinetic_energy_and_motion": "O 96%; stretches W–O"}, {"frequency_cm-1": 603, "symmetry": "Au", "allowed_in": "infrared", "gruneisen_parameter": 1.66, "slope_cm-1_per_GPa": 6.7, "kinetic_energy_and_motion": "O 96%; stretches W–O"}, {"frequency_cm-1": 607, "symmetry": "Bu", "allowed_in": "infrared", "gruneisen_parameter": 1.61, "slope_cm-1_per_GPa": 6.5, "kinetic_energy_and_motion": "O 97%; stretches W–O"}, {"frequency_cm-1": 612, "symmetry": "Bu", "allowed_in": "infrared", "gruneisen_parameter": 1.61, "slope_cm-1_per_GPa": 6.6, "kinetic_energy_and_motion": "O 97%; stretches W–O"}, {"frequency_cm-1": 614, "symmetry": "Au", "allowed_in": "infrared", "gruneisen_parameter": 1.57, "slope_cm-1_per_GPa": 6.5, "kinetic_energy_and_motion": "O 93%; stretches W–O"}, {"frequency_cm-1": 742, "symmetry": "Bg", "allowed_in": "Raman", "gruneisen_parameter": 1.21, "slope_cm-1_per_GPa": 6.0, "kinetic_energy_and_motion": "O 99%; stretches W–O"}, {"frequency_cm-1": 817, "symmetry": "Bg", "allowed_in": "Raman", "gruneisen_parameter": 0.93, "slope_cm-1_per_GPa": 5.1, "kinetic_energy_and_motion": "O 100%; stretches W–O"}, {"frequency_cm-1": 837, "symmetry": "Ag", "allowed_in": "Raman", "gruneisen_parameter": 0.95, "slope_cm-1_per_GPa": 5.3, "kinetic_energy_and_motion": "O 100%; stretches W–O"}], "bulk_modulus_GPa": 149, "percent_change_of_axes_for_1_percent_of_volume": {"a": 0.3, "b": 0.36, "c": 0.32}}, "ground_state": {"method": "r²SCAN+U", "program": "dft", "energy_above_hull_meV_per_atom": 0, "magnetic_order": "antiferromagnetic"}, "notes_on_the_results": {"notes": ["A separate calculation of its harmonic spectrum, by frozen waves, found no imaginary mode at its own wavevectors."]}, "run_times": {"this_property": ["r²SCAN+U relaxation in a fixed cell, 7 runs (40 atoms, 80 k-points, spin-polarised): from 86 s (2 steps) to 2.6 min (4 steps) on 16 vCPUs (AMD EPYC), summing to 15 min.", "r²SCAN+U finite-difference Γ-point phonons with their ground state, 3 runs (40 atoms, 32 k-points, spin-polarised): 34 min to 1.8 h each on 16 vCPUs, summing to 3.6 h.", "Together these used 62 vCPU-hours."]}}